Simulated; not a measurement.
{"formula": "MnAl2O4", "space_group": "Fd-3m", "property": "the elastic constants, and the bulk, shear and Young's moduli, in HSE06", "method": {"name": "small strains in HSE06, starting from the crystal as relaxed in HSE06", "program": "dft", "run_in": "HSE06", "as_run": ["The DFT code strained the relaxed crystal in HSE06. Its stresses aren't corrected for its coarse k-mesh, since r²SCAN may not hold this insulator's state."], "in_general": "The crystal is relaxed in HSE06, with D3 dispersion if its ground state is in HSE06+D3 or has layers, chains or molecules, and strained slightly along each independent direction, in its magnetic order. Each cell's atoms are relaxed on a coarse k-mesh, and r²SCAN's change of stress on a fine one corrects for that, except in magnetic, correlated or nearly gapless insulators. The moduli are Hill's means at 0 K. The DFT code relaxes the crystal and each strained cell's atoms, and gives the stresses. Our own scripts combine them and fit the constants."}, "notes": ["The DFT code strained the relaxed crystal in HSE06. Its stresses aren't corrected for its coarse k-mesh, since r²SCAN may not hold this insulator's state."], "values": {"bulk_modulus_in_HSE06_in_GPa": 201, "shear_modulus_in_HSE06_in_GPa": 86, "Young's_modulus_in_HSE06_in_GPa": 225}, "structure": {"origin_choice": 2, "cell": {"a": 8.192}, "sites": [["Mn", "8a", 0.125, 0.125, 0.125], ["Al", "16d", 0.5, 0.5, 0.5], ["O", "32e", 0.2664, 0.2664, 0.2664]], "relaxed_in": "HSE06", "starting_structure": "a calculated one from the Materials Project"}, "notes_on_the_results": {"notes": ["Elastic constants in GPa (atoms relaxed under strains of about 1%): C₁₁ = 275, C₁₂ = 164, C₄₄ = 114.", "A polycrystal, by Hill's mean: bulk modulus 201 GPa, shear modulus 85.7 GPa, Young's modulus 225 GPa, Poisson's ratio 0.31."]}, "run_times": {"this_calculation": ["HSE06 relaxation in a fixed cell for the elastic constants, 3 runs (14 atoms, 3×3×3 k-mesh, spin-polarised): from 14 s (3 steps) to 31 s (2 steps) on 16 vCPUs, summing to 60 s."]}}